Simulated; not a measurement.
{"formula": "Ca2AuZn3", "space_group": "Fmmm", "property": "Bader charges", "method": {"name": "r²SCAN, with Bader's analysis of the density", "program": "our DFT code", "known_error": "In our tests on over 100 crystals, our DFT code's and VASP's mean charges of an element differed by 0.01 e in the median, and by about 0.3 e at most, in perchlorates, where our DFT code's match a calculation with all the electrons."}, "notes": ["Sites are numbered by element in the order of the structure's list, and are given only where an element's atoms differ by 0.05 e or more.", "A Bader charge is not an oxidation state: in a salt it's usually smaller, and in an alloy it also counts how the atoms share the space.", "Our own script averages the atoms' charges, and gives any maximum of the density on a bond between two like atoms of a non-metal or metalloid to those atoms.", "Electrons between the atoms, as in an electride, count as an atom's unless the density has a maximum there.", "The values leave out spin–orbit coupling."], "caution": "The crystal's structure or ground state is in some doubt; see the notes after the results.", "values": {"mean_charges_e": {"Ca": 1.4, "Au": -1.37, "Zn": -0.48}, "charges_of_unlike_sites_e": {"Zn1": -0.42, "Zn2": -0.51}, "mean_basin_volumes_Å3": {"Ca": 14.3, "Au": 32.1, "Zn": 23.2}}, "structure": {"cell": {"a": 7.581, "b": 8.931, "c": 15.387}, "sites": [["Ca", "8f", 0.25, 0.25, 0.25], ["Ca", "8g", 0.2445, 0, 0], ["Au", "8i", 0, 0, 0.1667], ["Zn", "8i", 0, 0, 0.3358], ["Zn", "16m", 0, 0.2463, 0.4177]], "relaxed_in": "r²SCAN", "starting_structure": "a calculated one from the Alexandria database"}, "ground_state": {"method": "r²SCAN", "program": "our DFT code", "energy_above_hull_meV_per_atom": 31, "magnetic_order": "none"}, "notes_on_the_results": {"notes": ["The remaining notes are on the crystal's structure and ground state.", "Another structure of this formula, one from OQMD in space group Cm, lies 21 meV per atom below the crystal."]}, "run_times": {"this_property": ["Our DFT code, r²SCAN single point with Bader charges (12 atoms, 400 k-points): 17 s on 16 vCPUs (Intel Xeon)."]}}